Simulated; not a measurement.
{"title": "F• taking H from (*C)₃CH, on diamond(111), with one H on each top C atom", "sort": "abstraction by a radical", "process": "chemical etching, by neutral molecules or atoms in a vacuum, with no ions, light or solvent", "equation": "(*C)₃CH + F(g) → (*C)₃C• + HF(g)", "notation": "A star marks an atom that is bound to the rest of the solid, a dot a dangling bond, and (g) one molecule or atom in the gas.", "surface": "diamond(111), with one H on each top C atom.", "molecules": ["F, fluorine atom"], "series": [{"series": "A radical takes an atom from the surface (the surface: diamond(111), with one H on each top C atom; the site: 1; the bond: to H; the atom's end groups: H; the atom's bonds to the solid: 3)", "what_changes": "the etchant", "here": "F"}, {"series": "A radical takes an atom from the surface (the etchant: F; the atom's end groups: H; the atom's bonds to the solid: 3; the kind of bond: an end group's)", "what_changes": "the surface and its site", "here": "diamond(111), with one H on each top C atom; site 1; (*C)₃CH; bond to H"}], "method": {"slab": "The slab was cut from the bulk crystal, with 3 bilayers and an H-capped back. The lowest bilayer and its H are held. For this record DFT relaxed all but the 48 held atoms of the slab's 128 (C₉₆H₃₂), in a periodic cell of 10.06 by 10.06 Å at 120° (0.88 nm²) that is 22.5 Å high.", "dft": "Plane-wave PAW DFT, with a cutoff of 570 eV (around which the plane waves fade out), a 2×2 mesh of k-points shifted from Γ by 0.5 and 0.5 of a step, Gaussian smearing of 0.01 eV and a dipole correction. Each gas is one molecule in a box, at the same cutoff. Structures were converged on r²SCAN+rVV10's own forces, to 0.03 eV/Å unless a doubt says otherwise, by our optimiser, in which a learned potential only chooses the next point. Each energy is then a single point with a search for lower electronic states, magnetic ones included. The values in HSE06-D3(BJ), rev-vdW-DF2 and RPBE are such single points on r²SCAN+rVV10's structures, and not those methods' own minima or saddles. RPBE has no dispersion term, so can put a state that dispersion binds, as it does a large adsorbed molecule, far too high.", "search": "Paths were searched with the potential PET-MAD (PET-MAD-S 1.6, learned from r²SCAN without spin), with D3(BJ) added. From 1 choice of reacting atoms it relaxed 101 poses with the bonds half made, tried to climb from 7 of them to saddles, and drove the bonds from 10 other starts, and found 14 paths, repeats included. 3 of the lowest paths were then tried in DFT. The record gives one that runs downhill from the gas if there is one, and otherwise the lowest, preferring those without side reactions. A lower path, or another reaction altogether, may exist. Any barrier between the gas and the path's start wasn't searched for in DFT. Beside those counts, a second search from 27 new starts, with another learned potential, offered DFT one further path. The lowest product was also sought by a second search, from new starts.", "clusters": "A value “on a cluster” is the slab's in HSE06-D3(BJ), plus the named method's less HSE06-D3(BJ)'s on C4H10F, which is cut from each structure around the reacting atoms, with H on its 9 cut bonds. A gas is its own cluster. Those runs are the DFT code's, all-electron and scalar-relativistic, with the functionals in x2c-TZVPPall with added diffuse functions, and with no counterpoise correction. CCSD(T) is on restricted Hartree–Fock orbitals, with a frozen core and frozen natural orbitals, in x2c-TZVPPall, and MP2 adds the step to x2c-QZVPPall with diffuse functions, without extrapolating. Whatever the cluster leaves out, such as most of a molecule's binding by dispersion, stays the hybrid's. As a test of the cut, the change from r²SCAN+rVV10 to HSE06-D3(BJ) in the reaction energy differs by 0.01 eV between cluster and slab, or 0% of that value.", "zero_point_terms": "They are harmonic, from the vibrations of 6 atoms at and around the reacting bonds, with all the others held.", "warnings": "The optimiser's points go through the program's interface for dynamics, which can warn of a trajectory's energy whenever the search jumps to an unrelated structure. A real change of electronic state at a given structure shows against its single point, and is then listed as a doubt."}, "known_errors": ["For five abstractions of H from silanes and germane by H or Br atoms in the gas, whose measured activation energies are 0.03 to 0.22 eV, r²SCAN+rVV10 and HSE06-D3(BJ) gave no barrier, and CCSD(T) on r²SCAN+rVV10's paths was 67% too low, so all missed our mark.", "In a random 44 steps with a whole barrier, a harder search from another seed moved that by a mean 0.04 eV (3%), and lowered no highest saddle by over 0.05 eV, but in two it found only a barrier 0.3 or 0.5 eV (5 or 48%) higher. Of eight with a partial or stray path, it lowered one by 1.05 eV (75% of those barriers' mean). Of 11 with no barrier, it gave a saddle in one. ", "Energies are electronic ones, extrapolated to no smearing, with no zero-point, thermal or entropy terms and no spin–orbit coupling. They hold for this slab and coverage, and the slab's size wasn't varied for this case."], "doubts": ["Semilocal DFT spreads an unpaired electron too widely, which usually lowers a radical's barriers, and can remove them.", "Some of these results are doubtful; see the notes after them."], "reacting_bonds": {"mechanism_searched": "The radical takes H from C, and leaves with it.", "site_and_mechanism": "directly", "bonds_to_form": ["F129–H113"], "bonds_to_break": ["C81–H113"]}, "outcome": "No barrier was found along this path. DFT followed it downhill to the reacted state. It starts 1.60 eV below the reactants apart, with the gas's nearest atom 1.9 Å from one of the surface's. That took a rough scan of the bonds' lengths out of a shallow minimum, which rose by no more than 0.03 eV. The step's largest rise is from the path's end to the products apart.", "values": [{"quantity": "barrier from the path's start to its end", "definition": "No saddle was found, in r²SCAN+rVV10. The other methods didn't test that.", "eV": {"r²SCAN+rVV10": 0.0}}, {"quantity": "largest rise", "definition": "Each method's own largest rise from one state to a later one, between the reactants and the products, among the states that it calculated. In r²SCAN+rVV10 it's from the path's end to the products apart.", "eV": {"r²SCAN+rVV10": 0.49, "CCSD(T) on a cluster": 0.34, "HSE06-D3(BJ)": 0.42, "rev-vdW-DF2": 0.48, "RPBE": 0.24, "ωB97M-V on a cluster": 0.38}, "agreement": "The slab's 3 methods with dispersion span 0.07 eV, or 14% of r²SCAN+rVV10's value.", "zero_point_term_to_add_eV": {"r²SCAN+rVV10": -0.04}}, {"quantity": "adsorption energy", "definition": "The energy of the path's start less that of the reactants apart. It's negative where the gas binds, before it reacts. Only places near the reacting sites were searched.", "eV": {"r²SCAN+rVV10": -1.6, "CCSD(T) on a cluster": null, "HSE06-D3(BJ)": -0.91, "rev-vdW-DF2": -1.97, "RPBE": -1.67, "ωB97M-V on a cluster": null}, "agreement": "The slab's 3 methods with dispersion agree on the sign, and span 1.06 eV, or 66% of r²SCAN+rVV10's value. RPBE, without dispersion, has the same sign as r²SCAN+rVV10.", "zero_point_term_to_add_eV": {"r²SCAN+rVV10": 0.01}}, {"quantity": "reaction energy", "definition": "The energy of the products apart less that of the reactants apart. It's negative where the step releases energy. The surface after was relaxed from this path's end, and may not be in its lowest form.", "eV": {"r²SCAN+rVV10": -1.61, "CCSD(T) on a cluster": -1.43, "HSE06-D3(BJ)": -1.49, "rev-vdW-DF2": -1.77, "RPBE": -1.75, "ωB97M-V on a cluster": -1.41}, "agreement": "The slab's 3 methods with dispersion agree on the sign, and span 0.28 eV, or 17% of r²SCAN+rVV10's value. RPBE, without dispersion, has the same sign as r²SCAN+rVV10.", "zero_point_term_to_add_eV": {"r²SCAN+rVV10": -0.09}}, {"quantity": "reaction energy before anything leaves", "definition": "The energy of the path's end less that of the reactants apart.", "eV": {"r²SCAN+rVV10": -2.1, "CCSD(T) on a cluster": -1.77, "HSE06-D3(BJ)": -1.91, "rev-vdW-DF2": -2.25, "RPBE": -1.99, "ωB97M-V on a cluster": -1.79}, "agreement": "The slab's 3 methods with dispersion agree on the sign, and span 0.34 eV, or 16% of r²SCAN+rVV10's value. RPBE, without dispersion, has the same sign as r²SCAN+rVV10.", "zero_point_term_to_add_eV": {"r²SCAN+rVV10": -0.04}}, {"quantity": "desorption energy of what leaves", "definition": "The energy of the products apart less that of the path's end. It includes the surface's relaxation afterwards, and no barrier to it was searched for.", "eV": {"r²SCAN+rVV10": 0.49, "CCSD(T) on a cluster": 0.34, "HSE06-D3(BJ)": 0.42, "rev-vdW-DF2": 0.48, "RPBE": 0.24, "ωB97M-V on a cluster": 0.38}, "agreement": "The slab's 3 methods with dispersion agree on the sign, and span 0.07 eV, or 14% of r²SCAN+rVV10's value. RPBE, without dispersion, has the same sign as r²SCAN+rVV10.", "zero_point_term_to_add_eV": {"r²SCAN+rVV10": -0.04}}], "notes": ["A separate search over sites and conformers found no product of this equation alone that lies more than 0.05 eV below this path's.", "CCSD(T) on a cluster gave no energy for the path's start. A closed shell or a doublet on the cluster can't stand for the slab's spin.", "HSE06-D3(BJ)'s values, and those on a cluster that build on them, are less sure, since the program warned of the path's start (excitonic instability, unstable filling).", "ωB97M-V on a cluster gave no energy for the path's start. A closed shell or a doublet on the cluster can't stand for the slab's spin."], "states": {"about": "All of these are r²SCAN+rVV10's, unless a key names another method. An atom's number is its place in the cell, and a bonded neighbour is any atom within about 1.3 times the sum of the covalent radii, which at a saddle can be a mere contact. Energies count from the surface before the step, with any arriving gas far away. Stiff vibrations are the harmonic ones above 1300 cm⁻¹, of the atoms around the reacting bonds alone. Atoms' moments are Hirshfeld's. A slab's gap and edges are those of the whole thin slab at its k-points, surface states and underside included, so they aren't the material's own. Those points omit Γ, so they can overstate even the slab's gap, and serve only to compare states. Where a molecule has no bound empty level, its LUMO is a state of its box. The dipole is the whole cell's, and is positive where its positive end is on top.", "in_order": [{"state": "the surface before the step", "is": "a minimum", "lengths_Å": {"C81–H113": 1.1}, "stiff_vibrations_per_cm": [1314, 1316, 2924], "bonded_neighbours_Å": {"C81": "H113 1.10, C80 1.53, C65 1.53, C77 1.53", "H113": "C81 1.10"}, "bader_charges_e": {"C81": 0.02, "H113": -0.04}, "gap_eV": {"r²SCAN+rVV10": 3.38, "HSE06-D3(BJ)": 3.79}, "band_edges_from_the_vacuum_eV": {"r²SCAN+rVV10": {"highest_filled": -3.97, "lowest_empty": -0.59}, "HSE06-D3(BJ)": {"highest_filled": -4.4, "lowest_empty": -0.61}}, "dipole_e_Å": -0.02}, {"state": "the arriving gas", "is": "an atom of F", "bonded_neighbours_Å": {"F129": "none"}, "bader_charges_e": {"F129": 0.0}, "moments_muB": {"molecule": 1.0, "F129": 1.0}}, {"state": "the path's start", "is": "a minimum", "energy_eV": -1.6, "lengths_Å": {"F129–H113": 1.9, "C81–H113": 1.11}, "stiff_vibrations_per_cm": [1315, 1334, 2873], "bonded_neighbours_Å": {"C81": "H113 1.11, C77 1.53, C65 1.54, C80 1.54", "H113": "C81 1.11", "F129": "none"}, "bader_charges_e": {"C81": -0.02, "H113": 0.13, "F129": -0.7}, "gap_eV": {"r²SCAN+rVV10": 0.0, "HSE06-D3(BJ)": 0.0}, "dipole_e_Å": -1.06}, {"state": "the path's end", "is": "a minimum", "energy_eV": -2.1, "lengths_Å": {"F129–H113": 0.96, "C81–H113": 1.76}, "stiff_vibrations_per_cm": [3121], "bonded_neighbours_Å": {"C81": "C80 1.50, C65 1.50, C77 1.50", "H113": "F129 0.96", "F129": "H113 0.96"}, "bader_charges_e": {"C81": -0.15, "H113": 0.65, "F129": -0.74}, "moments_muB": {"cell": 1.0, "C81": 0.47}, "gap_eV": {"r²SCAN+rVV10": 1.38, "HSE06-D3(BJ)": 2.15}, "dipole_e_Å": -0.45}, {"state": "the surface after the step", "is": "a minimum", "bonded_neighbours_Å": {"C81": "C80 1.50, C65 1.50, C77 1.50"}, "bader_charges_e": {"C81": -0.09}, "moments_muB": {"cell": 1.0, "C81": 0.59}, "gap_eV": {"r²SCAN+rVV10": 2.28, "HSE06-D3(BJ)": 3.02}, "band_edges_from_the_vacuum_eV": {"r²SCAN+rVV10": {"highest_filled": -4.09, "lowest_empty": -1.81}, "HSE06-D3(BJ)": {"highest_filled": -4.5, "lowest_empty": -1.48}}, "dipole_e_Å": -0.09}, {"state": "the leaving gas", "is": "a molecule of HF", "lengths_Å": {"F129–H113": 0.92}, "stiff_vibrations_per_cm": [4094], "bonded_neighbours_Å": {"H113": "F129 0.92", "F129": "H113 0.92"}, "bader_charges_e": {"H113": 0.72, "F129": -0.72}, "homo_lumo_gap_eV": {"r²SCAN+rVV10": 9.74, "HSE06-D3(BJ)": 10.74}}]}, "structures": {"about": "Positions in Å of the reacting groups and the atoms that hold them, with the vacuum along +z. The minima and saddles are r²SCAN+rVV10's. The slab is periodic in its plane, so two bonded atoms may be printed a cell apart.", "the path's start": "C65 2.51 5.80 11.21; C77 0.00 5.81 11.21; C80 1.26 3.63 11.21; C81 1.25 5.09 11.71; H113 1.31 5.06 12.81; F129 2.42 4.44 14.22", "the path's end": "C65 2.52 5.81 11.23; C77 0.00 5.81 11.23; C80 1.26 3.63 11.23; C81 1.26 5.08 11.59; H113 1.27 5.08 13.36; F129 1.27 5.07 14.32"}, "notes_on_the_results": {"doubts": ["In the path's start the total moment doesn't fit the number of electrons, since levels are partly filled over the k-points. That is no true spin state of one reacting site.", "In the path's start the gas has no covalent bond to the surface, but has taken 0.7 of an electron from it by Bader's charges, and the gap is only 0.00 eV. Semilocal DFT favours such a transfer, so that state is probably too low."]}, "run_times": ["search for the step's paths with the learned potential PET-MAD and D3(BJ) (129 atoms): 538 s on 16 vCPUs (AMD EPYC).", "starts for a second search with the learned potential PET-MAD and D3(BJ) (129 atoms): 97 s on 8 vCPUs (Intel Xeon).", "searches for saddles and their ends with a learned potential, and not DFT (129 atoms): 16 s on one shared H100.", "single points on a second search's paths with the learned potential PET-MAD and D3(BJ) (129 atoms): 57 s on 4 vCPUs (AMD EPYC).", "r²SCAN+rVV10 relaxation, with the learned potential PET-MAD choosing the steps, 6 runs (127 to 129 atoms): 90 to 1,359 s each on 16 vCPUs (AMD EPYC, Intel Xeon).", "r²SCAN+rVV10 single point, with a search for lower electronic states, 8 runs (127 to 129 atoms): 87 to 300 s each on 16 vCPUs (AMD EPYC 9755, Intel Xeon, Intel Xeon 6975P-C).", "r²SCAN+rVV10 relaxation of a molecule in the DFT code, with the learned potential PET-MAD choosing the steps, 2 runs (1 to 2 atoms): 19 to 31 s each on 8 vCPUs (AMD EPYC, Intel Xeon).", "r²SCAN+rVV10 single point of a molecule in the DFT code, with a search for lower electronic states, 2 runs (1 to 2 atoms): 21 to 22 s each on 8 vCPUs (AMD EPYC).", "r²SCAN+rVV10 search for saddles and their ends in the DFT code, with the learned potential PET-MAD choosing the steps (129 atoms): 2,092 s on 16 vCPUs (AMD EPYC).", "search for the lowest product with the learned potential PET-MAD and D3(BJ) (129 atoms): 151 s on 16 vCPUs (AMD EPYC).", "first guesses at the step's saddles with the learned potential PET-MAD and D3(BJ) (129 atoms): 92 s on 16 vCPUs (Intel Xeon).", "relaxations with a learned potential, and not DFT (127 atoms): 10 s on one shared H100.", "checks of the proposed structures with the learned potential PET-MAD and D3(BJ) (129 atoms): 38 s on 8 vCPUs (AMD EPYC).", "rev-vdW-DF2 single point of a molecule in the DFT code, with a search for lower electronic states, 2 runs (1 to 2 atoms): 13 to 17 s each on 8 vCPUs (AMD EPYC).", "RPBE single point of a molecule in the DFT code, with a search for lower electronic states, 2 runs (1 to 2 atoms): 8 s each on 8 vCPUs (AMD EPYC).", "HSE06-D3(BJ) single point of a molecule in the DFT code, with a search for lower electronic states, 2 runs (1 to 2 atoms): 10 to 13 s each on 8 vCPUs (AMD EPYC).", "rev-vdW-DF2 single point, with a search for lower electronic states (128 atoms): 42 s on 16 vCPUs (AMD EPYC).", "RPBE single point, with a search for lower electronic states (128 atoms): 51 s on 16 vCPUs (Intel Xeon).", "HSE06-D3(BJ) single point, with a search for lower electronic states (128 atoms): 514 s on 16 vCPUs (Intel Xeon).", "rev-vdW-DF2 single points on 3 structures in the DFT code, with a search for lower electronic states (129 atoms): 357 s on 16 vCPUs (Intel Xeon).", "RPBE single points on 3 structures in the DFT code, with a search for lower electronic states (129 atoms): 138 s on 16 vCPUs (AMD EPYC).", "HSE06-D3(BJ) single points on 3 structures in the DFT code, with a search for lower electronic states (129 atoms): 2,268 s on 16 vCPUs (Intel Xeon 6975P-C).", "r²SCAN+rVV10 force constants by finite differences in the DFT code, 4 runs (127 to 129 atoms): 265 to 1,185 s each on 16 vCPUs (AMD EPYC, Intel Xeon).", "r²SCAN+rVV10 force constants by finite differences in the DFT code, 2 runs (1 to 2 atoms): 24 to 27 s each on 8 vCPUs (AMD EPYC).", "single points of a molecule or a capped cluster in HSE06-D3(BJ), ωB97M-V, r²SCAN+rVV10, in a triple-zeta basis, in the DFT code, 5 runs (1 to 15 atoms): 3 to 8 s each on 8 vCPUs (AMD EPYC).", "CCSD(T) of a molecule or a capped cluster in a triple-zeta basis, with MP2 in a quadruple-zeta one, in the DFT code, 5 runs (1 to 15 atoms): 3 to 80 s each on 8 vCPUs (AMD EPYC)."]}